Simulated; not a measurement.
{"series": "the vacancy at site 7 in a stack of amorphous HfO₂ on monolayer MoS₂, and in stacks of the same bonding, by the sheet's metal", "what_changes": "the sheet's metal", "about": "These values are gathered from the members' own records, and the series may have further members that aren't given here. A pair of members is compared in the methods that have both. The methods disagree on it if two put it in opposite orders, each by more than any stated margin, and it's otherwise too close to tell if one is within that margin. Signs are counted likewise. A percentage is null where the mean size is within the margin. Agreement between methods doesn't show that they're right.", "quantities": [{"quantity": "the level 0/−1, in eV over the valence edge that each member names", "methods_and_checks": ["Plane-wave PAW DFT, with waves that fade out about a cutoff of 510 eV and end at 561, the one k-point (¼, ¼, ¼) and 0.01 eV of Gaussian smearing. The meta-GGA r²SCAN and the screened hybrid HSE06 each relaxed all the atoms, at a fixed lattice. In this stack r²SCAN has rVV10 and HSE06 has D3(BJ), and the others have no dispersion. In the model that corrects for periodic images, the sheet has its bulk crystal's permittivities over one layer's spacing, and a further 0.6 Å of vacuum, with smoothed edges, parts it from the insulator on each side. That width was fitted to the far atoms' potentials in 58 charged states of such stacks with glasses, and in five with h-BN. Each cell is a periodic stack of 200 to 350 atoms or so, and a charge's images are corrected for in a model of layered dielectrics. Each charge has the lowest form that a search found near that site with the charge kept at the defect. Where a level lies outside the stack's gap, one of its charges is only metastable, and may lie several eV over a form that gives its carrier to the bands. A layer's band edges are calculated apart, in the same functional on a k-mesh, and lined up by the potential at its inner atoms. They are the bulk material's, and lack a thin layer's confinement, though a monolayer's are those of the lone sheet. A crystal's have r²SCAN's shift from spin–orbit coupling, which nothing else has, and a glass's lie in the tails of its bands. Against 10 measured levels of dangling bonds at Si and SiC under SiO₂, HSE06 was 0.58 eV off on average (28% of the gap). That failed our check, as it did no better between like cases than predicting no change. On Si its +1/0 levels were on average 0.31 eV too low (28%), and its 0/−1 levels 0.13 eV too high (12%). On SiC those of a C adatom over a second-layer C, which may not be the measured centre, were 2.01 eV too high (62%). Against 46 measured levels of main-group defects in bulk crystals, placed in the middle of such stacks' channels, HSE06 gave a value for 43, and was 0.13 eV off on average (7% of the gap). That missed our marks, but beat predicting no change between like cases. Against 24 measured levels of transition metals placed likewise, HSE06 was 0.18 eV off on average (13% of the gap). That passed our check. Against 9 measured levels in insulators, which are less surely assigned, HSE06 gave a value for 7, and was 0.54 eV off on average (8% of the insulator's calculated gap), mostly too low. That missed our marks, but beat predicting no change between like cases. Against 36 measured valence offsets at insulators, HSE06 was 0.73 eV off on average (36% of their size), mostly too low. That missed our marks, but beat predicting no change between like cases. HSE06's isotropic hyperfine couplings were a median of 22% from 9 measured ones. That missed our marks, but beat predicting no change between like cases."], "members": [{"member": "Mo: a vacancy of S, 1.5 Å into the monolayer MoS₂ from interface 1, monolayer MoS₂ under amorphous HfO₂ (at S7, which was bonded to three Mo), from the valence edge of monolayer MoS₂", "note": "In r²SCAN charge −1 lies 0.12 eV lower, by its relaxation alone, once the defect has moved to a site nearby, which isn't counted here.", "HSE06": 1.43, "HISS": 1.18, "TASK": 1.46, "r²SCAN": 1.3}, {"member": "W: a vacancy of S, 1.5 Å into the monolayer WS₂ from interface 1, monolayer WS₂ under amorphous HfO₂ (at S7, which was bonded to three W), from the valence edge of monolayer WS₂", "HSE06": 1.53, "HISS": 1.48, "TASK": 1.54, "r²SCAN": 1.34}], "agreement": {"margin": 0.05, "HISS against HSE06": {"on_each_member's_sign": {"agree": 2, "disagree": 0}, "on_each_pair's_order": {"agree": 1, "disagree": 0}, "mean_difference": -0.15, "mean_absolute_difference_as_percent_of_the_mean_size": 10.1, "mean_absolute_difference_in_changes_between_members_as_percent_of_their_mean_size": 200.0}, "TASK against HSE06": {"on_each_member's_sign": {"agree": 2, "disagree": 0}, "on_each_pair's_order": {"agree": 1, "disagree": 0}, "mean_difference": 0.02, "mean_absolute_difference_as_percent_of_the_mean_size": 1.4, "mean_absolute_difference_in_changes_between_members_as_percent_of_their_mean_size": 20.0}, "r²SCAN against HSE06": {"on_each_member's_sign": {"agree": 2, "disagree": 0}, "on_each_pair's_order": {"agree": 0, "disagree": 0, "too_close_to_tell": 1}, "mean_difference": -0.16, "mean_absolute_difference_as_percent_of_the_mean_size": 10.8, "mean_absolute_difference_in_changes_between_members_as_percent_of_their_mean_size": 60.0}}}, {"quantity": "the level −1/−2, in eV over the valence edge that each member names", "methods_and_checks": ["Plane-wave PAW DFT, with waves that fade out about a cutoff of 510 eV and end at 561, the one k-point (¼, ¼, ¼) and 0.01 eV of Gaussian smearing. The meta-GGA r²SCAN and the screened hybrid HSE06 each relaxed all the atoms, at a fixed lattice. In this stack r²SCAN has rVV10 and HSE06 has D3(BJ), and the others have no dispersion. In the model that corrects for periodic images, the sheet has its bulk crystal's permittivities over one layer's spacing, and a further 0.6 Å of vacuum, with smoothed edges, parts it from the insulator on each side. That width was fitted to the far atoms' potentials in 58 charged states of such stacks with glasses, and in five with h-BN. Each cell is a periodic stack of 200 to 350 atoms or so, and a charge's images are corrected for in a model of layered dielectrics. Each charge has the lowest form that a search found near that site with the charge kept at the defect. Where a level lies outside the stack's gap, one of its charges is only metastable, and may lie several eV over a form that gives its carrier to the bands. A layer's band edges are calculated apart, in the same functional on a k-mesh, and lined up by the potential at its inner atoms. They are the bulk material's, and lack a thin layer's confinement, though a monolayer's are those of the lone sheet. A crystal's have r²SCAN's shift from spin–orbit coupling, which nothing else has, and a glass's lie in the tails of its bands. Against 10 measured levels of dangling bonds at Si and SiC under SiO₂, HSE06 was 0.58 eV off on average (28% of the gap). That failed our check, as it did no better between like cases than predicting no change. On Si its +1/0 levels were on average 0.31 eV too low (28%), and its 0/−1 levels 0.13 eV too high (12%). On SiC those of a C adatom over a second-layer C, which may not be the measured centre, were 2.01 eV too high (62%). Against 46 measured levels of main-group defects in bulk crystals, placed in the middle of such stacks' channels, HSE06 gave a value for 43, and was 0.13 eV off on average (7% of the gap). That missed our marks, but beat predicting no change between like cases. Against 24 measured levels of transition metals placed likewise, HSE06 was 0.18 eV off on average (13% of the gap). That passed our check. Against 9 measured levels in insulators, which are less surely assigned, HSE06 gave a value for 7, and was 0.54 eV off on average (8% of the insulator's calculated gap), mostly too low. That missed our marks, but beat predicting no change between like cases. Against 36 measured valence offsets at insulators, HSE06 was 0.73 eV off on average (36% of their size), mostly too low. That missed our marks, but beat predicting no change between like cases. HSE06's isotropic hyperfine couplings were a median of 22% from 9 measured ones. That missed our marks, but beat predicting no change between like cases."], "members": [{"member": "Mo: a vacancy of S, 1.5 Å into the monolayer MoS₂ from interface 1, monolayer MoS₂ under amorphous HfO₂ (at S7, which was bonded to three Mo), from the valence edge of monolayer MoS₂", "note": "In r²SCAN charge −1 lies 0.12 eV lower, by its relaxation alone, once the defect has moved to a site nearby, which isn't counted here.", "HSE06": 1.99, "HISS": 1.91, "TASK": 2.01, "r²SCAN": 1.82}, {"member": "W: a vacancy of S, 1.5 Å into the monolayer WS₂ from interface 1, monolayer WS₂ under amorphous HfO₂ (at S7, which was bonded to three W), from the valence edge of monolayer WS₂", "HSE06": 2.16, "HISS": 2.26, "TASK": 2.14, "r²SCAN": 1.92}], "agreement": {"margin": 0.05, "HISS against HSE06": {"on_each_member's_sign": {"agree": 2, "disagree": 0}, "on_each_pair's_order": {"agree": 1, "disagree": 0}, "mean_difference": 0.01, "mean_absolute_difference_as_percent_of_the_mean_size": 4.3, "mean_absolute_difference_in_changes_between_members_as_percent_of_their_mean_size": 105.9}, "TASK against HSE06": {"on_each_member's_sign": {"agree": 2, "disagree": 0}, "on_each_pair's_order": {"agree": 1, "disagree": 0}, "mean_difference": 0.0, "mean_absolute_difference_as_percent_of_the_mean_size": 1.0, "mean_absolute_difference_in_changes_between_members_as_percent_of_their_mean_size": 23.5}, "r²SCAN against HSE06": {"on_each_member's_sign": {"agree": 2, "disagree": 0}, "on_each_pair's_order": {"agree": 1, "disagree": 0}, "mean_difference": -0.205, "mean_absolute_difference_as_percent_of_the_mean_size": 9.9, "mean_absolute_difference_in_changes_between_members_as_percent_of_their_mean_size": 41.2}}}, {"quantity": "the formation energy of charge 0, in eV, with atoms exchanged with their elements", "methods_and_checks": ["Plane-wave PAW DFT, with waves that fade out about a cutoff of 510 eV and end at 561, the one k-point (¼, ¼, ¼) and 0.01 eV of Gaussian smearing. The meta-GGA r²SCAN and the screened hybrid HSE06 each relaxed all the atoms, at a fixed lattice. In this stack r²SCAN has rVV10 and HSE06 has D3(BJ), and the others have no dispersion. In the model that corrects for periodic images, the sheet has its bulk crystal's permittivities over one layer's spacing, and a further 0.6 Å of vacuum, with smoothed edges, parts it from the insulator on each side. That width was fitted to the far atoms' potentials in 58 charged states of such stacks with glasses, and in five with h-BN. Each cell is a periodic stack of 200 to 350 atoms or so, and a charge's images are corrected for in a model of layered dielectrics. Each charge has the lowest form that a search found near that site with the charge kept at the defect. Where a level lies outside the stack's gap, one of its charges is only metastable, and may lie several eV over a form that gives its carrier to the bands. A layer's band edges are calculated apart, in the same functional on a k-mesh, and lined up by the potential at its inner atoms. They are the bulk material's, and lack a thin layer's confinement, though a monolayer's are those of the lone sheet. A crystal's have r²SCAN's shift from spin–orbit coupling, which nothing else has, and a glass's lie in the tails of its bands. Against 10 measured levels of dangling bonds at Si and SiC under SiO₂, HSE06 was 0.58 eV off on average (28% of the gap). That failed our check, as it did no better between like cases than predicting no change. On Si its +1/0 levels were on average 0.31 eV too low (28%), and its 0/−1 levels 0.13 eV too high (12%). On SiC those of a C adatom over a second-layer C, which may not be the measured centre, were 2.01 eV too high (62%). Against 46 measured levels of main-group defects in bulk crystals, placed in the middle of such stacks' channels, HSE06 gave a value for 43, and was 0.13 eV off on average (7% of the gap). That missed our marks, but beat predicting no change between like cases. Against 24 measured levels of transition metals placed likewise, HSE06 was 0.18 eV off on average (13% of the gap). That passed our check. Against 9 measured levels in insulators, which are less surely assigned, HSE06 gave a value for 7, and was 0.54 eV off on average (8% of the insulator's calculated gap), mostly too low. That missed our marks, but beat predicting no change between like cases. Against 36 measured valence offsets at insulators, HSE06 was 0.73 eV off on average (36% of their size), mostly too low. That missed our marks, but beat predicting no change between like cases. HSE06's isotropic hyperfine couplings were a median of 22% from 9 measured ones. That missed our marks, but beat predicting no change between like cases."], "members": [{"member": "Mo: a vacancy of S, 1.5 Å into the monolayer MoS₂ from interface 1, monolayer MoS₂ under amorphous HfO₂ (at S7, which was bonded to three Mo), from the valence edge of monolayer MoS₂", "note": "In r²SCAN charge −1 lies 0.12 eV lower, by its relaxation alone, once the defect has moved to a site nearby, which isn't counted here.", "HSE06": 3.59, "HISS": 3.19, "r²SCAN": 3.11}, {"member": "W: a vacancy of S, 1.5 Å into the monolayer WS₂ from interface 1, monolayer WS₂ under amorphous HfO₂ (at S7, which was bonded to three W), from the valence edge of monolayer WS₂", "HSE06": 3.72, "HISS": 3.34, "r²SCAN": 3.26}], "agreement": {"margin": 0.05, "all methods": {"on_each_member's_sign": {"agree": 2, "disagree": 0}, "on_each_pair's_order": {"agree": 1, "disagree": 0}}, "HISS against HSE06": {"on_each_member's_sign": {"agree": 2, "disagree": 0}, "on_each_pair's_order": {"agree": 1, "disagree": 0}, "mean_difference": -0.39, "mean_absolute_difference_as_percent_of_the_mean_size": 10.7, "mean_absolute_difference_in_changes_between_members_as_percent_of_their_mean_size": 15.4}, "r²SCAN against HSE06": {"on_each_member's_sign": {"agree": 2, "disagree": 0}, "on_each_pair's_order": {"agree": 1, "disagree": 0}, "mean_difference": -0.47, "mean_absolute_difference_as_percent_of_the_mean_size": 12.9, "mean_absolute_difference_in_changes_between_members_as_percent_of_their_mean_size": 15.4}}}, {"quantity": "the formation energy of charge −1, in eV, with atoms exchanged with their elements and the Fermi level at the valence edge that each member names", "methods_and_checks": ["Plane-wave PAW DFT, with waves that fade out about a cutoff of 510 eV and end at 561, the one k-point (¼, ¼, ¼) and 0.01 eV of Gaussian smearing. The meta-GGA r²SCAN and the screened hybrid HSE06 each relaxed all the atoms, at a fixed lattice. In this stack r²SCAN has rVV10 and HSE06 has D3(BJ), and the others have no dispersion. In the model that corrects for periodic images, the sheet has its bulk crystal's permittivities over one layer's spacing, and a further 0.6 Å of vacuum, with smoothed edges, parts it from the insulator on each side. That width was fitted to the far atoms' potentials in 58 charged states of such stacks with glasses, and in five with h-BN. Each cell is a periodic stack of 200 to 350 atoms or so, and a charge's images are corrected for in a model of layered dielectrics. Each charge has the lowest form that a search found near that site with the charge kept at the defect. Where a level lies outside the stack's gap, one of its charges is only metastable, and may lie several eV over a form that gives its carrier to the bands. A layer's band edges are calculated apart, in the same functional on a k-mesh, and lined up by the potential at its inner atoms. They are the bulk material's, and lack a thin layer's confinement, though a monolayer's are those of the lone sheet. A crystal's have r²SCAN's shift from spin–orbit coupling, which nothing else has, and a glass's lie in the tails of its bands. Against 10 measured levels of dangling bonds at Si and SiC under SiO₂, HSE06 was 0.58 eV off on average (28% of the gap). That failed our check, as it did no better between like cases than predicting no change. On Si its +1/0 levels were on average 0.31 eV too low (28%), and its 0/−1 levels 0.13 eV too high (12%). On SiC those of a C adatom over a second-layer C, which may not be the measured centre, were 2.01 eV too high (62%). Against 46 measured levels of main-group defects in bulk crystals, placed in the middle of such stacks' channels, HSE06 gave a value for 43, and was 0.13 eV off on average (7% of the gap). That missed our marks, but beat predicting no change between like cases. Against 24 measured levels of transition metals placed likewise, HSE06 was 0.18 eV off on average (13% of the gap). That passed our check. Against 9 measured levels in insulators, which are less surely assigned, HSE06 gave a value for 7, and was 0.54 eV off on average (8% of the insulator's calculated gap), mostly too low. That missed our marks, but beat predicting no change between like cases. Against 36 measured valence offsets at insulators, HSE06 was 0.73 eV off on average (36% of their size), mostly too low. That missed our marks, but beat predicting no change between like cases. HSE06's isotropic hyperfine couplings were a median of 22% from 9 measured ones. That missed our marks, but beat predicting no change between like cases."], "members": [{"member": "Mo: a vacancy of S, 1.5 Å into the monolayer MoS₂ from interface 1, monolayer MoS₂ under amorphous HfO₂ (at S7, which was bonded to three Mo), from the valence edge of monolayer MoS₂", "note": "In r²SCAN charge −1 lies 0.12 eV lower, by its relaxation alone, once the defect has moved to a site nearby, which isn't counted here.", "HSE06": 5.02, "HISS": 4.37, "r²SCAN": 4.41}, {"member": "W: a vacancy of S, 1.5 Å into the monolayer WS₂ from interface 1, monolayer WS₂ under amorphous HfO₂ (at S7, which was bonded to three W), from the valence edge of monolayer WS₂", "HSE06": 5.25, "HISS": 4.81, "r²SCAN": 4.6}], "agreement": {"margin": 0.05, "all methods": {"on_each_member's_sign": {"agree": 2, "disagree": 0}, "on_each_pair's_order": {"agree": 1, "disagree": 0}}, "HISS against HSE06": {"on_each_member's_sign": {"agree": 2, "disagree": 0}, "on_each_pair's_order": {"agree": 1, "disagree": 0}, "mean_difference": -0.545, "mean_absolute_difference_as_percent_of_the_mean_size": 10.6, "mean_absolute_difference_in_changes_between_members_as_percent_of_their_mean_size": 91.3}, "r²SCAN against HSE06": {"on_each_member's_sign": {"agree": 2, "disagree": 0}, "on_each_pair's_order": {"agree": 1, "disagree": 0}, "mean_difference": -0.63, "mean_absolute_difference_as_percent_of_the_mean_size": 12.3, "mean_absolute_difference_in_changes_between_members_as_percent_of_their_mean_size": 17.4}}}, {"quantity": "the formation energy of charge −2, in eV, with atoms exchanged with their elements and the Fermi level at the valence edge that each member names", "methods_and_checks": ["Plane-wave PAW DFT, with waves that fade out about a cutoff of 510 eV and end at 561, the one k-point (¼, ¼, ¼) and 0.01 eV of Gaussian smearing. The meta-GGA r²SCAN and the screened hybrid HSE06 each relaxed all the atoms, at a fixed lattice. In this stack r²SCAN has rVV10 and HSE06 has D3(BJ), and the others have no dispersion. In the model that corrects for periodic images, the sheet has its bulk crystal's permittivities over one layer's spacing, and a further 0.6 Å of vacuum, with smoothed edges, parts it from the insulator on each side. That width was fitted to the far atoms' potentials in 58 charged states of such stacks with glasses, and in five with h-BN. Each cell is a periodic stack of 200 to 350 atoms or so, and a charge's images are corrected for in a model of layered dielectrics. Each charge has the lowest form that a search found near that site with the charge kept at the defect. Where a level lies outside the stack's gap, one of its charges is only metastable, and may lie several eV over a form that gives its carrier to the bands. A layer's band edges are calculated apart, in the same functional on a k-mesh, and lined up by the potential at its inner atoms. They are the bulk material's, and lack a thin layer's confinement, though a monolayer's are those of the lone sheet. A crystal's have r²SCAN's shift from spin–orbit coupling, which nothing else has, and a glass's lie in the tails of its bands. Against 10 measured levels of dangling bonds at Si and SiC under SiO₂, HSE06 was 0.58 eV off on average (28% of the gap). That failed our check, as it did no better between like cases than predicting no change. On Si its +1/0 levels were on average 0.31 eV too low (28%), and its 0/−1 levels 0.13 eV too high (12%). On SiC those of a C adatom over a second-layer C, which may not be the measured centre, were 2.01 eV too high (62%). Against 46 measured levels of main-group defects in bulk crystals, placed in the middle of such stacks' channels, HSE06 gave a value for 43, and was 0.13 eV off on average (7% of the gap). That missed our marks, but beat predicting no change between like cases. Against 24 measured levels of transition metals placed likewise, HSE06 was 0.18 eV off on average (13% of the gap). That passed our check. Against 9 measured levels in insulators, which are less surely assigned, HSE06 gave a value for 7, and was 0.54 eV off on average (8% of the insulator's calculated gap), mostly too low. That missed our marks, but beat predicting no change between like cases. Against 36 measured valence offsets at insulators, HSE06 was 0.73 eV off on average (36% of their size), mostly too low. That missed our marks, but beat predicting no change between like cases. HSE06's isotropic hyperfine couplings were a median of 22% from 9 measured ones. That missed our marks, but beat predicting no change between like cases."], "members": [{"member": "Mo: a vacancy of S, 1.5 Å into the monolayer MoS₂ from interface 1, monolayer MoS₂ under amorphous HfO₂ (at S7, which was bonded to three Mo), from the valence edge of monolayer MoS₂", "note": "In r²SCAN charge −1 lies 0.12 eV lower, by its relaxation alone, once the defect has moved to a site nearby, which isn't counted here.", "HSE06": 7.01, "HISS": 6.29, "r²SCAN": 6.23}, {"member": "W: a vacancy of S, 1.5 Å into the monolayer WS₂ from interface 1, monolayer WS₂ under amorphous HfO₂ (at S7, which was bonded to three W), from the valence edge of monolayer WS₂", "HSE06": 7.4, "HISS": 7.07, "r²SCAN": 6.51}], "agreement": {"margin": 0.05, "all methods": {"on_each_member's_sign": {"agree": 2, "disagree": 0}, "on_each_pair's_order": {"agree": 1, "disagree": 0}}, "HISS against HSE06": {"on_each_member's_sign": {"agree": 2, "disagree": 0}, "on_each_pair's_order": {"agree": 1, "disagree": 0}, "mean_difference": -0.525, "mean_absolute_difference_as_percent_of_the_mean_size": 7.3, "mean_absolute_difference_in_changes_between_members_as_percent_of_their_mean_size": 100.0}, "r²SCAN against HSE06": {"on_each_member's_sign": {"agree": 2, "disagree": 0}, "on_each_pair's_order": {"agree": 1, "disagree": 0}, "mean_difference": -0.835, "mean_absolute_difference_as_percent_of_the_mean_size": 11.6, "mean_absolute_difference_in_changes_between_members_as_percent_of_their_mean_size": 28.2}}}]}